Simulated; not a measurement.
{"formula": "CsNiPdF5", "space_group": "Imma", "property": "electric field gradients and quadrupole couplings", "method": {"name": "r²SCAN+U (U = 2.4 eV on Ni)", "program": "our DFT code", "known_error": "In our tests on 74 crystals, none a known magnet or with a U, 83 quadrupole couplings lay typically 10% from the measured ones, but small ones can be far off, and in four salts with nearly degenerate d orbitals Fe's Mössbauer splittings were mostly 1.6 to 3 times too large."}, "notes": ["The gradients are for atoms at rest. Vzz is the tensor's principal value of largest size. A coupling is the size of eQVzz/h, for the isotope's tabulated quadrupole moment Q (Stone, IAEA, INDC(NDS)-0833, 2021). A site's number counts its element's sites in the structure's order.", "The gradient at Ni is less sure than the known error says. In our repeats of gradients over 0.3 × 10²¹ V/m² that passed our other checks, our DFT code's and VASP's sizes differed by over a quarter at 17 of 48 sites of Ni and 12 of 44 of Ir, against 4% of all others.", "The gradients are those of the magnetic state, whose order, uneven filling of the orbitals or slight distortion can give a site a gradient or an asymmetry that the structure's symmetry forbids. Where it makes a site's atoms differ, the largest is given. An NQR line leaves out the hyperfine field of that order, which would split it.", "The remaining notes are on the crystal's structure and ground state.", "In our tests on five chlorides and bromides, the gap in r²SCAN with a U was up to 1.5 eV too narrow. We have tested no fluoride, whose gap may be several eV too narrow.", "r²SCAN+U can choose the wrong magnetic order, or give one to a crystal that really has none."], "values": {"sites": {"Cs": {"Vzz_1e21_V_per_m2": 8.6, "asymmetry": 0.35, "Vzz_axis": "along c", "isotope": "133Cs", "quadrupole_coupling_size_MHz": 0.713, "highest_NQR_line_MHz": 0.151}, "Ni": {"Vzz_1e21_V_per_m2": -1.55, "asymmetry": 0.38, "isotope": "61Ni", "quadrupole_coupling_size_MHz": 6.06, "highest_NQR_line_MHz": 3.1}, "Pd": {"Vzz_1e21_V_per_m2": null}, "F1": {"Vzz_1e21_V_per_m2": 9.52, "asymmetry": 0.28}, "F2": {"Vzz_1e21_V_per_m2": 14.7, "asymmetry": 0.36}}}, "structure": {"cell": {"a": 6.464, "b": 7.544, "c": 10.553}, "sites": [["Cs", "4e", 0, 0.25, 0.6179], ["Ni", "4a", 0, 0, 0], ["Pd", "4c", 0.25, 0.25, 0.25], ["F", "4e", 0, 0.25, 0.9308], ["F", "16j", 0.2291, 0.0638, 0.1196]], "relaxed_in": "r²SCAN+U (U = 2.4 eV on Ni)", "starting_structure": "a calculated one from the Materials Project"}, "ground_state": {"method": "r²SCAN+U", "program": "our DFT code", "energy_above_hull_meV_per_atom": 0, "magnetic_order": "antiferromagnetic"}, "notes_on_the_results": {"notes": ["In 10²¹ V/m², Vzz comes out as −28.3 (asymmetry 0.01) at Pd. That isn't given as a value, since it's what is left of large parts that cancel, on which our codes have disagreed."]}, "run_times": {"this_property": ["Our DFT code, r²SCAN+U single point with electric field gradients (16 atoms, 144 k-points, spin-polarised): 34 s on 16 vCPUs (AMD EPYC)."]}}